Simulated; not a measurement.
{"material": "amorphous SiO₂/largely crystalline HfO₂ with an oxide layer of 50% Be and 50% P", "family": "dipole layers between amorphous silica and largely crystalline hafnia", "design": {"dopant": "Be", "codopant": "P", "share": 50}, "added_cations_1e14_per_cm2": {"Be": 3.63, "P": 3.63}, "method": "Learned potentials made this structure. NEP89 quenched the two films, and PET-MAD relaxed them, and then, with every mass set to 25 u, melted the middle of the stack at 5000 K, held it at 3200 K for 4.5 ps, cooled it to 1400 K in 9 ps and then to 100 K, and relaxed it. r²SCAN at 500 eV (PAW, Γ point, dipole correction) then relaxed it for up to 12 steps, towards 0.12 eV/Å. Atoms tagged 0 stayed where the potentials put them, and those tagged 2 moved as one body. The undoped stacks' and crystalline oxides' values were calculated beforehand in the DFT code, with the same PAW files. A threshold shift is the vacuum step of a blank, which is the same stack with a layer of HfO₂, less this stack's. In trials with P alone, no chain of bonds joined the silica to the hafnia in 3 of 16 cells. The shift of such a cell is that of two separate faces with the oxide between them, and not of a bonded gate stack.", "check_against_measurements": "This method missed its check: for six elements, differences between mean shifts were 0.32 V off, where 0.25 was allowed and predicting no change gives 0.44. That supports a large change's direction, and not its size. The other quantities are unchecked. No measured shift was compared for Be. No measured shift was compared for P.", "limits": "There is no silicon channel, gate metal or fixed charge, and the layer was put at the interface by hand. The potentials have no explicit long-range electrostatics. PET-MAD's energies favour large dipoles more than r²SCAN's do, so it probably exaggerates differences between layers. The slab's free faces can set its gap. The melt's height is fixed by an assumed volume for each oxide, which the added thickness mostly repeats.", "note": "This is one small glass. Its step scatters from glass to glass by 0.6 to 1.2 V, depending on the layer, so only the mean of many is a prediction. A state's shares are as the DFT code divides it among the atoms, and another division would give other shares.", "zero_of_the_shifts": "The blank only adds HfO₂ to HfO₂, which should shift nothing, yet its vacuum step lies 0.26 ± 0.05 V from that of the stack with no layer, for an unknown cause. So the zero of these shifts is unsure by about that much, and those from the blank were mostly more negative than the measured ones. This layer's mean shift is negative from the blank and positive from the stack with no layer, so the calculation doesn't show which way it moves a threshold.", "threshold_shift_of_all_cells_V": {"mean": -0.254, "standard_error": 0.106, "cells": 126, "mean_from_the_stack_with_no_layer": 0.026}, "r2SCAN": {"vacuum_step_hafnia_less_silica_eV": -1.218, "slab_gap_eV": 4.412, "highest_filled_state_shares": {"Si": 0.0, "O": 0.95, "Hf": 0.05, "P": 0.0, "Be": 0.0}, "lowest_empty_state_shares": {"Si": 0.0, "O": 0.4, "Hf": 0.59, "P": 0.0, "Be": 0.0}, "threshold_shift_V": -0.178, "largest_force_left_eV_per_angstrom": 0.769, "dopants": {"Be": {"effective_coordination_number": 2.89, "oxygen_bond_angstrom": 1.534, "share_of_its_oxygens_on_Si": 0.2, "share_of_its_oxygens_on_Hf": 0.6}, "P": {"effective_coordination_number": 3.92, "oxygen_bond_angstrom": 1.538, "share_of_its_oxygens_on_Si": 0.0, "share_of_its_oxygens_on_Hf": 0.81}}, "Si_O_Si_bridges": 47, "oxygens_on_one_Si": 2, "O_O_bonds": 0}, "structure_from_the_learned_potentials": {"cell_angstrom": [10.5, 10.5, 29.0], "elements": "Si O O Si O O O O O O O O O O Si O O O O Si O Si O Si O O O Si O O Si O Si Si O O O O O Si O O Si Si Si Si Si O O O O O O Si Si O O O Si Si Si Si O O O O O O Si Si O O O O Hf O O Hf Hf O O Hf O O O O O Hf Hf O O Hf Hf O O Hf O O O O O Hf O O O Hf Hf Hf O O Hf O O O Hf O O O O O O O O Hf O Hf Hf Hf Hf O O O O O O O O Hf Hf Hf Hf O O O O P O O Be O P O O P P O Be O O O Be O Be O O O", "tags": "1001111100110100100000001010110110011001000101000001100100111100111110012212212222211111122211212111212122211212122211221122112121112212122211111111111111111111111111", "positions_angstrom": [[5.512, 5.249, 9.884], [6.033, 1.217, 6.319], [3.886, 8.082, 8.635], [3.444, 4.42, 11.747], [1.22, 1.405, 11.955], [0.345, 6.922, 11.777], [10.244, 0.506, 9.779], [6.907, 4.573, 10.287], [4.447, 2.524, 8.045], [1.002, 2.716, 5.282], [3.324, 2.963, 12.458], [7.145, 1.833, 10.591], [8.086, 0.843, 8.005], [1.28, 7.93, 9.615], [3.244, 1.565, 8.575], [6.092, 9.52, 7.851], [1.999, 4.862, 11.212], [9.304, 9.105, 8.054], [6.905, 5.936, 6.047], [1.547, 9.244, 5.886], [5.449, 5.414, 8.298], [9.769, 4.477, 8.515], [0.288, 3.91, 7.414], [2.596, 6.413, 6.009], [6.493, 0.024, 12.404], [10.462, 9.365, 5.607], [7.971, 9.89, 10.225], [6.982, 0.121, 7.021], [5.753, 4.982, 14.906], [4.363, 4.254, 10.433], [2.14, 1.703, 5.897], [8.642, 3.422, 11.808], [4.301, 7.124, 11.871], [4.805, 9.402, 8.822], [7.857, 9.764, 5.953], [8.849, 3.271, 9.126], [2.845, 7.778, 11.576], [8.753, 5.523, 7.824], [1.642, 5.239, 5.411], [2.826, 1.596, 11.709], [5.622, 3.816, 6.146], [9.032, 7.354, 5.99], [8.516, 5.862, 6.26], [7.668, 0.506, 11.381], [4.952, 2.414, 6.495], [0.062, 0.404, 11.4], [9.152, 8.893, 6.418], [4.192, 6.049, 5.989], [2.104, 0.169, 5.345], [2.278, 7.878, 5.304], [9.487, 4.816, 5.399], [2.905, 1.834, 10.11], [0.706, 9.453, 11.723], [5.515, 5.344, 6.662], [2.284, 7.912, 8.386], [5.191, 9.601, 10.361], [2.138, 6.531, 7.564], [2.01, 1.713, 7.533], [8.945, 10.361, 9.002], [1.309, 8.069, 11.208], [0.494, 5.356, 11.378], [7.88, 3.288, 10.435], [3.814, 0.082, 8.413], [1.738, 9.137, 7.489], [10.363, 5.121, 9.908], [9.123, 0.65, 12.146], [5.249, 6.697, 10.61], [3.782, 0.356, 12.195], [5.066, 9.865, 11.946], [0.465, 4.179, 5.824], [3.65, 2.209, 5.547], [4.974, 8.388, 12.64], [7.273, 10.117, 23.652], [2.025, 3.106, 23.669], [7.267, 8.31, 19.518], [2.025, 10.111, 23.657], [4.468, 6.603, 23.718], [2.26, 8.216, 19.647], [5.897, 3.106, 22.178], [9.712, 3.11, 23.715], [7.272, 3.113, 23.645], [0.652, 10.111, 22.185], [9.714, 6.613, 23.709], [1.018, 3.348, 19.98], [8.858, 8.531, 14.731], [8.769, 2.977, 19.651], [4.016, 4.617, 19.166], [7.586, 4.713, 16.086], [7.708, 4.922, 19.45], [2.025, 6.613, 23.668], [4.468, 3.101, 23.713], [0.654, 3.112, 22.194], [2.053, 5.174, 19.534], [8.471, 6.716, 19.344], [10.038, 4.861, 21.9], [4.974, 8.307, 16.403], [2.061, 8.359, 21.705], [0.728, 9.944, 19.949], [3.647, 1.864, 18.6], [6.296, 10.17, 20.123], [7.309, 8.36, 21.7], [10.34, 10.142, 17.996], [10.036, 8.362, 21.894], [0.828, 6.662, 20.122], [2.064, 4.863, 21.712], [8.567, 8.361, 23.282], [3.317, 1.354, 23.29], [7.491, 1.223, 19.664], [3.467, 6.726, 20.232], [7.311, 4.869, 21.696], [5.028, 3.147, 18.301], [4.468, 10.103, 23.716], [6.074, 6.427, 20.033], [9.714, 10.111, 23.708], [8.564, 1.361, 23.279], [7.308, 1.362, 21.694], [7.532, 2.67, 15.707], [3.39, 9.845, 19.816], [10.036, 1.364, 21.895], [4.781, 1.354, 21.894], [2.32, 6.768, 18.053], [6.063, 8.404, 17.966], [4.786, 4.857, 21.903], [3.317, 8.353, 23.291], [8.714, 4.692, 14.367], [2.338, 0.952, 19.661], [8.564, 4.861, 23.282], [10.324, 3.118, 18.321], [5.899, 10.107, 22.183], [0.978, 10.311, 15.891], [6.183, 2.947, 20.0], [9.838, 8.282, 17.047], [2.061, 1.366, 21.706], [4.785, 8.355, 21.9], [2.143, 8.006, 15.618], [7.274, 6.612, 23.662], [6.485, 4.665, 17.854], [0.655, 6.612, 22.191], [5.903, 6.607, 22.188], [3.32, 4.854, 23.296], [1.791, 6.087, 16.343], [6.175, 8.673, 15.038], [0.876, 1.362, 18.229], [1.738, 9.203, 17.821], [9.1, 1.449, 17.3], [7.715, 1.437, 16.554], [6.648, 1.523, 17.715], [8.068, 6.698, 16.205], [7.512, 9.335, 14.984], [2.991, 5.086, 15.008], [4.42, 4.99, 15.639], [10.402, 6.538, 15.279], [8.972, 4.433, 17.542], [2.102, 9.4, 16.297], [9.257, 7.573, 15.838], [8.595, 9.984, 19.059], [4.642, 5.927, 19.75], [4.391, 6.334, 16.459], [4.038, 5.686, 12.613], [3.581, 9.841, 16.276], [9.95, 5.541, 14.124], [10.489, 4.791, 12.846], [9.105, 4.015, 13.028], [1.191, 4.553, 17.609], [4.346, 3.714, 16.472], [7.642, 0.174, 15.759]]}, "structure_after_r2SCAN": {"cell_angstrom": [10.5, 10.5, 29.0], "elements": "Si O O Si O O O O O O O O O O Si O O O O Si O Si O Si O O O Si O O Si O Si Si O O O O O Si O O Si Si Si Si Si O O O O O O Si Si O O O Si Si Si Si O O O O O O Si Si O O O O Hf O O Hf Hf O O Hf O O O O O Hf Hf O O Hf Hf O O Hf O O O O O Hf O O O Hf Hf Hf O O Hf O O O Hf O O O O O O O O Hf O Hf Hf Hf Hf O O O O O O O O Hf Hf Hf Hf O O O O P O O Be O P O O P P O Be O O O Be O Be O O O", "tags": "1001111100110100100000001010110110011001000101000001100100111100111110012212212222211111122211212111212122211212122211221122112121112212122211111111111111111111111111", "positions_angstrom": [[5.622, 5.263, 9.892], [6.033, 1.217, 6.319], [3.886, 8.082, 8.635], [3.544, 4.425, 11.691], [1.221, 1.335, 11.961], [0.482, 6.789, 11.812], [10.261, 0.466, 9.782], [7.081, 4.693, 10.232], [4.447, 2.524, 8.045], [1.002, 2.716, 5.282], [3.218, 3.006, 12.413], [7.186, 1.917, 10.642], [8.086, 0.843, 8.005], [1.31, 7.92, 9.642], [3.244, 1.565, 8.575], [6.092, 9.52, 7.851], [2.256, 4.983, 10.883], [9.304, 9.105, 8.054], [6.905, 5.936, 6.047], [1.547, 9.244, 5.886], [5.449, 5.414, 8.298], [9.769, 4.477, 8.515], [0.288, 3.91, 7.414], [2.596, 6.413, 6.009], [6.482, 0.077, 12.382], [10.462, 9.365, 5.607], [7.957, 9.94, 10.229], [6.982, 0.121, 7.021], [6.776, 3.845, 15.03], [4.641, 4.152, 10.545], [2.14, 1.703, 5.897], [8.751, 3.501, 11.811], [4.327, 7.134, 11.915], [4.805, 9.402, 8.822], [7.857, 9.764, 5.953], [8.901, 3.248, 9.13], [2.894, 7.836, 11.609], [8.753, 5.523, 7.824], [1.642, 5.239, 5.411], [2.812, 1.597, 11.693], [5.622, 3.816, 6.146], [9.032, 7.354, 5.99], [8.516, 5.862, 6.26], [7.671, 0.555, 11.393], [4.952, 2.414, 6.495], [0.06, 0.339, 11.399], [9.152, 8.893, 6.418], [4.192, 6.049, 5.989], [2.104, 0.169, 5.345], [2.278, 7.878, 5.304], [9.487, 4.816, 5.399], [2.876, 1.849, 10.098], [0.641, 9.369, 11.746], [5.515, 5.344, 6.662], [2.284, 7.912, 8.386], [5.186, 9.58, 10.366], [2.138, 6.531, 7.564], [2.01, 1.713, 7.533], [8.943, 10.362, 9.002], [1.339, 8.022, 11.242], [0.721, 5.286, 11.252], [7.963, 3.347, 10.457], [3.814, 0.082, 8.413], [1.738, 9.137, 7.489], [10.438, 5.112, 9.861], [9.138, 0.659, 12.148], [5.259, 6.678, 10.646], [3.798, 0.385, 12.18], [5.079, 9.88, 11.946], [0.465, 4.179, 5.824], [3.65, 2.209, 5.547], [5.021, 8.408, 12.677], [8.219, 8.863, 23.759], [2.972, 1.852, 23.776], [8.172, 7.055, 19.596], [2.972, 8.856, 23.764], [5.415, 5.348, 23.825], [3.214, 6.985, 19.758], [6.844, 1.852, 22.285], [10.659, 1.855, 23.822], [8.219, 1.859, 23.752], [1.599, 8.857, 22.293], [10.661, 5.359, 23.816], [1.978, 2.119, 20.073], [9.794, 7.334, 14.908], [9.759, 1.702, 19.721], [4.993, 3.413, 19.213], [8.625, 3.495, 16.199], [8.683, 3.673, 19.577], [2.971, 5.359, 23.775], [5.415, 1.846, 23.82], [1.601, 1.858, 22.302], [3.028, 3.938, 19.643], [9.416, 5.478, 19.464], [10.984, 3.606, 22.007], [5.852, 7.045, 16.463], [3.008, 7.104, 21.813], [1.68, 8.697, 20.051], [4.648, 0.66, 18.785], [7.258, 8.915, 20.22], [8.256, 7.106, 21.808], [11.31, 8.932, 18.127], [10.982, 7.108, 22.001], [1.79, 5.404, 20.233], [3.011, 3.609, 21.82], [9.514, 7.107, 23.39], [4.263, 0.099, 23.398], [8.449, -0.023, 19.773], [4.425, 5.489, 20.341], [8.257, 3.614, 21.804], [6.018, 1.929, 18.389], [5.414, 8.849, 23.823], [7.022, 5.194, 20.134], [10.66, 8.857, 23.816], [9.51, 0.107, 23.387], [8.254, 0.107, 21.801], [8.542, 1.461, 15.791], [4.356, 8.604, 19.992], [10.983, 0.11, 22.003], [5.728, 0.1, 22.001], [3.249, 5.578, 18.178], [6.981, 7.126, 18.017], [5.733, 3.603, 22.01], [4.263, 7.098, 23.398], [9.751, 3.597, 14.488], [3.323, -0.298, 19.772], [9.511, 3.606, 23.39], [11.336, 1.878, 18.402], [6.845, 8.852, 22.29], [2.086, 9.058, 15.88], [7.16, 1.732, 20.1], [10.87, 7.117, 17.182], [3.007, 0.111, 21.813], [5.731, 7.1, 22.007], [3.432, 6.817, 15.815], [8.221, 5.358, 23.769], [7.494, 3.441, 17.956], [1.602, 5.357, 22.298], [6.85, 5.353, 22.295], [4.266, 3.6, 23.403], [2.909, 4.854, 16.45], [7.071, 7.362, 15.088], [1.87, 0.129, 18.319], [2.78, 8.065, 17.929], [10.104, 0.179, 17.315], [8.692, 0.213, 16.627], [7.656, 0.334, 17.814], [9.139, 5.482, 16.404], [8.405, 8.059, 15.157], [4.052, 3.816, 15.025], [5.434, 3.719, 15.723], [11.467, 5.442, 15.391], [9.989, 3.199, 17.644], [3.213, 8.251, 16.422], [10.278, 6.392, 15.99], [9.546, 8.763, 19.146], [5.596, 4.718, 19.818], [5.268, 5.002, 16.642], [4.021, 5.686, 12.659], [4.668, 8.76, 16.453], [10.885, 4.57, 14.193], [10.962, 4.426, 12.627], [9.621, 3.571, 12.924], [2.237, 3.312, 17.673], [5.408, 2.407, 16.502], [8.496, -1.048, 15.845]]}, "run_times": ["melt and quench of 2 cells with the learned potential PET-MAD, 64 runs (166 atoms): 2,256 to 5,092 s each on 4 vCPUs (AMD EPYC, Intel Xeon).", "r²SCAN relaxation, 126 runs (166 atoms): 120 to 810 s each on 16 vCPUs (AMD EPYC, Intel Xeon).", "HSE06 single point, 4 runs (166 atoms): 592 to 668 s each on 16 vCPUs (AMD EPYC, Intel Xeon)."]}